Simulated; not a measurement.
{"series": "S in place of the N on the dangling bonds in a stack of Si₂N₂O on Si(001)", "what_changes": "the site", "about": "These values are gathered from the members' own records, and the series may have further members that aren't given here. A pair of members is compared in the methods that have both. The methods disagree on it if two put it in opposite orders, each by more than any stated margin, and it's otherwise too close to tell if one is within that margin. Signs are counted likewise. A percentage is null where the mean size is within the margin. Agreement between methods doesn't show that they're right.", "quantities": [{"quantity": "the energy that passivation takes up, in eV, with atoms exchanged with their elements and the Fermi level at mid-gap in Si", "methods_and_checks": ["Plane-wave PAW DFT, with waves that fade out about a cutoff of 510 eV and end at 561, the one k-point (¼, ¼, ¼) and 0.01 eV of Gaussian smearing. The meta-GGA r²SCAN and the screened hybrid HSE06 each relaxed all the atoms, at a fixed lattice. The learned potential PET-MAD proposed the forms. Each defect is in its lowest held charge, and a group such as OH is whole unless a note says otherwise. A layer's band edges are calculated apart, in the same functional on a k-mesh, and lined up by the potential at its inner atoms. They are the bulk material's, and lack a thin layer's confinement, though a monolayer's are those of the lone sheet. A crystal's have r²SCAN's shift from spin–orbit coupling, which nothing else has, and a glass's lie in the tails of its bands. Against 10 measured activation energies of H₂'s reaction with dangling bonds and of the H's loss, with zero-point terms, HSE06 was 0.35 eV off on average (16% of their size). That missed our marks, but beat predicting no change between like cases. The others' mean misses were: HISS 0.36 eV (17%), r²SCAN 0.39 eV (18%). At the Si and Ge of a channel, its barriers counted from H₂ in the gas were on average 0.33 eV too low (21%), and its energies to free an H atom 0.48 eV too high (18%). Some of the measured barriers count from H₂ dissolved in the oxide, which could move that first error by 0.1 eV (6%) either way. Those are all in Si, SiGe, SiC or SiO₂, and no other material's, passivant's or step's energy was checked. r²SCAN's anharmonic X–H stretches were on average 2.6% from 12 measured ones, some of them on free surfaces. That failed our check, as it did no better between like cases than predicting no change. Against 10 measured levels of dangling bonds at Si and SiC under SiO₂, HSE06 was 0.58 eV off on average (28% of the gap). That failed our check, as it did no better between like cases than predicting no change. On Si its +1/0 levels were on average 0.31 eV too low (28%), and its 0/−1 levels 0.13 eV too high (12%). On SiC those of a C adatom over a second-layer C, which may not be the measured centre, were 2.01 eV too high (62%). Against 46 measured levels of main-group defects in bulk crystals, placed in the middle of such stacks' channels, HSE06 gave a value for 43, and was 0.13 eV off on average (7% of the gap). That missed our marks, but beat predicting no change between like cases. Against 24 measured levels of transition metals placed likewise, HSE06 was 0.18 eV off on average (13% of the gap). That passed our check. Against 9 measured levels in insulators, which are less surely assigned, HSE06 gave a value for 7, and was 0.54 eV off on average (8% of the insulator's calculated gap), mostly too low. That missed our marks, but beat predicting no change between like cases. Against 36 measured valence offsets at insulators, HSE06 was 0.73 eV off on average (36% of their size), mostly too low. That missed our marks, but beat predicting no change between like cases. HSE06's isotropic hyperfine couplings were a median of 22% from 9 measured ones. That missed our marks, but beat predicting no change between like cases."], "members": [{"member": "a dangling bond on N, backed by two Si, at H172, 3.2 Å into the amorphous Si₂N₂O from interface 2, Si(001) under Si₂N₂O", "note": "At mid-gap HSE06 has the charge −1 when bare, and 0 with the passivant.", "HSE06": -1.02, "HISS": -1.14, "r²SCAN": -0.77}, {"member": "a dangling bond on N, backed by two Si, at H174, 0.4 Å into the amorphous Si₂N₂O from interface 1, Si(001) under Si₂N₂O", "note": "At mid-gap HSE06 has the charge +1 when bare, and 0 with the passivant. Bare: In HSE06's charge 0 every held start rebonded, so that the defect left the site at which it was made, or spread into the glass. A level to a charge that stayed includes that rearrangement, which needn't be undone when the carrier returns. Bare: In r²SCAN charge −1 lies 0.29 eV lower, by its relaxation alone, once the defect has moved to a site nearby, which isn't counted here. With the passivant: In HSE06's charge +2 every held start rebonded, so that the defect left the site at which it was made, or spread into the glass. A level to a charge that stayed includes that rearrangement, which needn't be undone when the carrier returns. With the passivant: In r²SCAN charge +1 lies 0.43 eV lower, by its relaxation alone, once the defect has moved to a site nearby, which isn't counted here. With the passivant: In HSE06 these atoms have left their sites in the clean stack, by up to 1.7 Å: in charge +1, S245. The energies and levels of such a charge include that rearrangement.", "HSE06": 0.39, "HISS": 0.4, "r²SCAN": 0.59}], "agreement": {"margin": 0.05, "all methods": {"on_each_member's_sign": {"agree": 2, "disagree": 0}, "on_each_pair's_order": {"agree": 1, "disagree": 0}}, "HISS against HSE06": {"on_each_member's_sign": {"agree": 2, "disagree": 0}, "on_each_pair's_order": {"agree": 1, "disagree": 0}, "mean_difference": -0.055, "mean_absolute_difference_as_percent_of_the_mean_size": 9.2, "mean_absolute_difference_in_changes_between_members_as_percent_of_their_mean_size": 9.2}, "r²SCAN against HSE06": {"on_each_member's_sign": {"agree": 2, "disagree": 0}, "on_each_pair's_order": {"agree": 1, "disagree": 0}, "mean_difference": 0.225, "mean_absolute_difference_as_percent_of_the_mean_size": 31.9, "mean_absolute_difference_in_changes_between_members_as_percent_of_their_mean_size": 3.5}}}]}